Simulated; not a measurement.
{"formula": "Ba5Sb4", "space_group": "Cmce", "property": "point defect", "of": {"defect": "Se on Sb's site", "site": ["Sb", "8d", 0.1987, 0, 0]}, "method": {"name": "r²SCAN+rVV10 supercell at one k-point, searched from several starting structures in PBEsol, corrected for its size, and set against HSE06's band edges", "program": "VASP 6.6.1, with our DFT code for the band edges and the permittivity, and pydefect 0.10.1 for the correction"}, "notes": ["Charges from +1 to −1 were calculated, in a supercell of 54 atoms whose images lie 12.8 Å apart. There, at one mean-value k-point, away from Γ, VASP relaxed twelve defect structures with PBEsol, and then, with r²SCAN+rVV10, the best at each charge that the defect held. A relaxation stops, often at its first step in the second functional, once it is predicted to gain under 4 meV more in the first or 8 meV in the second, and that gain is counted. One that runs out of steps may have up to 50 meV left. The size correction (after Kumagai and Oba) uses a static permittivity of 18 to 20 by axis. Of two sites it is on the one that is lowest at a charge of +1, by 0.73 eV in PBEsol. Its other charges were started only there, and on another site its levels may differ."], "caution": "Some of these results are doubtful; see the notes after them.", "structure": {"cell": {"a": 17.788, "b": 9.055, "c": 9.102}, "sites": [["Ba", "4a", 0, 0, 0], ["Ba", "16g", 0.1462, 0.1697, 0.3342], ["Sb", "8d", 0.1987, 0, 0], ["Sb", "8f", 0, 0.1129, 0.6127]], "relaxed_in": "r²SCAN+rVV10", "starting_structure": "a measured one from the Crystallography Open Database"}, "values": {"host_band_gap_eV": 0.73, "stable_charges": [1, 0, -1], "transition_levels": [{"charges": "+1/0", "above_valence_band_eV": 0.35, "below_conduction_band_eV": 0.38}, {"charges": "0/-1", "above_valence_band_eV": 0.44, "below_conduction_band_eV": 0.29}], "formation_energy_with_fermi_level_at_valence_band_top_eV": {"+1": -0.02, "0": 0.33, "-1": 0.77}, "formation_energy_with_fermi_level_in_mid_gap_eV": 0.33, "growth_for_these_energies": {"favours_the_defect": "most", "chemical_potentials_from_elements_at_0_K_eV": {"Se": -3.64, "Sb": -1.52}, "in_equilibrium_with": ["solid Ba₃Sb₂ from our own calculations", "solid BaSe from the Materials Project"]}, "unpaired_electrons": {"+1": 0, "0": 1, "-1": 0}}, "ground_state": {"method": "r²SCAN+rVV10", "program": "our DFT code", "energy_above_hull_meV_per_atom": 0, "magnetic_order": "none"}, "notes_on_the_results": {"notes": ["Aligned by the mean electrostatic potential, HSE06's valence-band top lies 0.17 eV below r²SCAN+rVV10's, and its conduction-band bottom 0.14 eV above r²SCAN+rVV10's, whose gap is 0.42 eV with the supercell's settings. These values leave out spin–orbit coupling, which narrows the ground state's gap by 0.02 eV. Unless it is said below, a deep level stays put while those edges move, so its depth changes by that edge's shift.", "At a charge of +1, it has 7 Ba at 3.38 to 3.51 Å, where Sb had 7 Ba at 3.48 to 3.54 Å. At a charge of 0, with one unpaired electron and 55% of the atoms' spin on two Sb, it has 7 Ba at 3.38 to 3.64 Å, where Sb had 7 Ba at 3.48 to 3.54 Å. At a charge of −1, it has 7 Ba at 3.37 to 3.63 Å, where Sb had 7 Ba at 3.48 to 3.54 Å.", "At a charge of +1 the defect can capture an electron from the conduction-band bottom, which frees 0.38 eV. Its luminescence isn't settled, since with the atoms held the charge of 0 didn't stay on the defect, so these numbers are only for information. The atoms then move, by 3.7 amu^½ Å in mass-weighted distance, and give 0.23 eV to phonons, so the emission peaks at 0.15 eV. Of that relaxation, 0.05 eV is the correction for the cell's size, mostly for the ions' polarisation beyond it. The motion and its forces are only those within the cell. By the forces that set off that motion, the phonons' mean energy is 11 meV, and so the Huang–Rhys factor is 22. That makes the band 0.12 eV wide at half its height in the cold, and 0.26 eV at 300 K. The two states' parabolas cross 0.02 eV up, which is the classical barrier to capture without light. Any error in HSE06's gap passes into these energies.", "With the Fermi level less than 0.02 eV above the valence-band top its energy is below zero, so it would form until it had pushed the Fermi level back.", "By this method, the last electron at a charge of −1 is bound hardly more deeply, if at all, than one that traps itself in the perfect crystal, which gains at least 0.19 eV with its self-interaction avoided. So it may belong or pass to the host, and that charge may not be stable. The charge 0 is stable by only 0.04 eV, which is within this method's error, so it may not be stable at all. Only the nearest neighbours are listed, so longer bonds may be left out.", "The remaining notes are on the crystal's structure and ground state.", "In r²SCAN+rVV10, a gap as narrow as this crystal's is often half the real one, or less."], "on_the_method": {"known_error": "Twenty donors' levels were 0.15 eV from measured ones on average, but the seven deeper than 0.1 eV were 0.4 off and the worst 1.4; formation energies were 0.5 eV off for Schottky and Frenkel pairs, nearly all in halides, and a like calculation of neutral oxygen vacancies was 0.8 eV off."}}, "run_times": {"this_property": ["Our DFT code, r²SCAN single point, 2 runs (18 atoms): 23 s (3×3×3 k-mesh) and 34 s (72 k-points) on 4 vCPUs (Intel Xeon).", "Our DFT code, r²SCAN single point with band energies, 2 runs (18 atoms, 36 k-points): 17 s (bands at 52 k-points) and 17 s (bands at 46 k-points) on 16 vCPUs (AMD EPYC).", "Our DFT code, r²SCAN single point with band energies, 2 runs (18 atoms, 36 k-points): 26 s (bands at 7 k-points) and 2.1 min (bands at 33 k-points) on 4 vCPUs (Intel Xeon).", "Our DFT code, HSE06 single point with band energies (18 atoms, 3×3×3 k-mesh, bands at 5 k-points): 6.2 min on 32 vCPUs (AMD EPYC).", "Our DFT code, r²SCAN single point with band energies (18 atoms, 36 k-points, bands at 4 k-points): 33 s on 4 vCPUs (AMD EPYC).", "Our DFT code, r²SCAN DFPT Γ-point phonons, permittivity and Born charges with their ground state (18 atoms, 36 k-points, further k-points of its own for the field's response): 2.6 min on 16 vCPUs (AMD EPYC).", "pydefect, finite-size charge corrections, 21 runs: 2 to 3 s each on 4 vCPUs, summing to 48 s.", "Its runs, timed or not, include those on the perfect crystal, and any on an element, but not those behind its hull of competing phases."]}}